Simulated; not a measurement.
{"formula": "BAs", "space_group": "F-43m", "property": "point defect", "of": {"defect": "Si on B's site"}, "method": {"name": "HSE06 supercell at one k-point, with the atoms relaxed from where r²SCAN left them after a search in PBEsol, and corrected for its size, with r²SCAN's changes of energy in a larger supercell of 128 atoms", "program": "VASP 6.6.1, with our DFT code for the band gap and the permittivities, and pydefect 0.10.1 for the correction", "known_error": "Twenty donors' levels were 0.13 eV from measured ones on average, but the eight deeper than 0.1 eV were 0.3 off and the worst 1.2; those tests had no larger supercell and no relaxation in the hybrid."}, "notes": ["Charges from +1 to −1 were calculated, in a supercell of 54 atoms whose images lie 10.1 Å apart. There, at one mean-value k-point, away from Γ, VASP relaxed eight defect structures with PBEsol, and then, with r²SCAN, the best at each charge that the defect held. A relaxation stops, often at its first step in the second functional, once it is predicted to gain under 4 meV more in the first or 8 meV in the second, and that gain is counted. One that runs out of steps may have up to 50 meV left. The size correction (after Kumagai and Oba) uses a static permittivity of 9.4.", "A DX centre isn't ruled out, since the search has missed that deep state of charge −1 in other such donors. Only the nearest neighbours are listed, so longer bonds may be left out.", "A shallow level's depth isn't the hybrid's own, since the model takes its mass and permittivity from the study in r²SCAN.", "The remaining notes are on the crystal's structure and ground state.", "The gap in r²SCAN is typically 20 to 30% too narrow, by our tests."], "structure": {"cell": {"a": 4.784}, "sites": [["B", "4a", 0, 0, 0], ["As", "4c", 0.25, 0.25, 0.25]], "relaxed_in": "r²SCAN", "starting_structure": "a measured one from the Crystallography Open Database"}, "values": {"host_band_gap_eV": 1.83, "stable_charges": [1, 0], "further_charges_may_be_stable": true, "transition_levels": [{"charges": "+1/0", "above_valence_band_eV": 1.79, "below_conduction_band_eV": 0.04, "kind": "shallow donor"}]}, "ground_state": {"method": "r²SCAN", "program": "our DFT code", "energy_above_hull_meV_per_atom": 19, "magnetic_order": "none"}, "notes_on_the_results": {"notes": ["VASP then relaxed the perfect cell and two of the defect's structures in HSE06, on the same lattice. The perfect cell's atoms hardly moved. The valence-band top is the perfect cell's highest level, moved by r²SCAN's step from its k-point to the true top, and the gap of 1.8 eV is HSE06's by our DFT code.", "With r²SCAN, VASP also relaxed the states that are stable or nearly so in a larger supercell, of 128 atoms whose images lie 13.5 Å apart, and corrected them likewise. That changed their energies by −0.07 eV at +1. HSE06 wasn't run in that cell, and its energies at those charges are given the same changes.", "As the Fermi level rises through the gap, the defect's charge goes from +1 to 0. (+1/0) is shallow: no deeper state of its electron was found, and a hydrogen-like model with a calculated band mass of 0.29 free-electron masses binds it by roughly 0.045 eV. No negative state was found to be stable in the gap.", "Counting from the valence-band top, the study from r²SCAN's energies, in the same gap, has (+1/0) shallow, about 0.045 eV from the conduction-band bottom by a hydrogen-like model.", "At a charge of +1, it has 4 As at 2.26 Å, where B had 4 As at 2.07 Å.", "The defect's own relaxation in HSE06 gained 0.02 eV at +1 and 0.00 eV at 0."]}, "run_times": {"this_property": ["Our DFT code, r²SCAN single point (2 atoms, 7×7×7 k-mesh): 3 s on 4 vCPUs (AMD EPYC).", "Our DFT code, HSE06 single point with band energies (2 atoms, 8×8×8 k-mesh, bands at 2 k-points): 8 s on 16 vCPUs (AMD EPYC).", "Our DFT code, r²SCAN single point with band energies (2 atoms, 9×9×9 k-mesh, bands at 4 k-points): 4 s on 4 vCPUs (AMD EPYC).", "Our DFT code, r²SCAN DFPT Γ-point phonons, permittivity and Born charges with their ground state (2 atoms, 7×7×7 k-mesh, 7×7×7 k-mesh for the density and further k-points of its own for the field's response): 9 s on 4 vCPUs (AMD EPYC).", "pydefect, finite-size charge corrections, 9 runs: 2 s each on 4 vCPUs (Intel Xeon), summing to 18 s.", "Its runs, timed or not, include those on the perfect crystal, and the semilocal search for the defect's structures."]}}